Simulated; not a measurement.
{"formula": "YbGaGe", "space_group": "P6_3/mmc", "property": "electric field gradients and quadrupole couplings", "method": {"name": "r²SCAN", "program": "dft", "known_error": "In our tests on 74 crystals, 83 quadrupole couplings of various elements lay typically 10% from the measured ones, and within 25% four times in five, though small ones can be far off."}, "notes": ["The gradients are for atoms at rest. Vzz is the tensor's principal value of largest size. A coupling is the size of eQVzz/h, for the isotope's tabulated quadrupole moment Q (Stone, IAEA, INDC(NDS)-0833, 2021). A site's number counts its element's sites in the structure's order.", "Spin–orbit coupling is left out, which can move the gradients at and beside Yb. In our tests it moved some heavy elements' by next to nothing, and Bi's in Bi₂Se₃ by over half.", "The remaining notes are on the crystal's structure and ground state.", "r²SCAN binds trivalent Yb too weakly, by about 0.6 eV for each Yb atom beyond its usual error, and divalent YbCl₂ by 0.4, in our tests against measurement. It also puts Yb's filled 4f levels too high, which narrows the gap of a compound of divalent Yb or closes it."], "caution": "Some of these results are doubtful; see the notes after them.", "values": {"sites": {"Yb1": {"Vzz_1e21_V_per_m2": null}, "Yb2": {"Vzz_1e21_V_per_m2": null}, "Ga": {"Vzz_1e21_V_per_m2": 2.18, "asymmetry": 0.0, "Vzz_axis": "along c", "isotope": "69Ga", "quadrupole_coupling_size_MHz": 9.02, "highest_NQR_line_MHz": 4.51}, "Ge": {"Vzz_1e21_V_per_m2": -3.63, "asymmetry": 0.0, "isotope": "73Ge", "quadrupole_coupling_size_MHz": 17.2, "highest_NQR_line_MHz": 2.87}}}, "structure": {"cell": {"a": 4.156, "c": 16.846}, "sites": [["Yb", "2a", 0, 0, 0], ["Yb", "2b", 0, 0, 0.25], ["Ga", "4f", "1/3", "2/3", 0.1495], ["Ge", "4f", "1/3", "2/3", 0.6096]], "relaxed_in": "r²SCAN", "starting_structure": "a calculated one from the Materials Project"}, "ground_state": {"method": "r²SCAN", "program": "dft", "energy_above_hull_meV_per_atom": 0, "magnetic_order": "none"}, "notes_on_the_results": {"notes": ["In 10²¹ V/m², Vzz comes out as +3.94 (asymmetry 0.00) at Yb1 and +7.1 (asymmetry 0.00) at Yb2. That isn't given as a value, since the f shell may be partly filled, and this calculation can't be relied on for which of its orbitals are filled.", "By Löwdin's projections, Ga's p orbital along the axis of Vzz holds 0.73 electrons, and the two across it 0.69 each on average. These counts move charge from anions to cations, so they compare only between sites with like neighbours, and to about 0.03 electron. In our tests an imbalance of under 0.2 electron followed the gradient poorly.", "At Ge, a coarser mesh of k-points may change the gradient by up to a quarter, or by 0.04 × 10²¹ V/m² where it is small.", "The remaining notes are on the crystal's structure and ground state.", "Learned potentials relaxed some other structures of this formula and put them higher, and DFT didn't calculate them, so one may still be lower.", "Spin–orbit coupling takes the ground state's density of states at the Fermi level from 0.43 to 1.04 per eV per atom. So large a change may come from a sharp peak, and is then unreliable."]}, "run_times": {"this_property": ["r²SCAN single point with electric field gradients (12 atoms, 900 k-points): 23 s on 16 vCPUs (AMD EPYC).", "r²SCAN single point with electric field gradients (12 atoms, 432 k-points): 40 s on 4 vCPUs (AMD EPYC).", "r²SCAN single point (12 atoms, 432 k-points): 46 s on 4 vCPUs (AMD EPYC).", "Together these used 12 vCPU-minutes."]}}